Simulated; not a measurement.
{"formula": "BaS2", "space_group": "Immm", "property": "relaxed structure and formation energy", "method": {"name": "r²SCAN+rVV10", "program": "dft"}, "notes": ["A learned potential took the relaxation's first steps, and DFT finished it. No distortion of lower symmetry was looked for, except any that an order of spins or orbitals brings, so the crystal may be unstable against one.", "The hull is built from a list of measured and predicted phases of these elements, in the same method. Most of those were relaxed by a learned potential and then loosely by DFT, which in a few left the potential's cell as it was.", "The formation energy is relative to bcc Ba and orthorhombic S₈.", "The gap in r²SCAN+rVV10 is typically 20 to 30% too narrow, by our tests."], "structure": {"cell": {"a": 5.315, "b": 5.622, "c": 6.036}, "sites": [["Ba", "2a", 0, 0, 0], ["S", "4f", 0.3015, 0.5, 0]], "relaxed_in": "r²SCAN+rVV10", "before_relaxation": {"source": "a calculated one from the Alexandria database", "space_group": "Immm", "cell": {"a": 5.413, "b": 5.679, "c": 6.111}, "sites": [["Ba", "2a", 0, 0, 0], ["S", "4f", 0.3044, 0.5, 0]]}}, "values": {"formation_energy_eV_per_atom": -1.648, "energy_above_hull_meV_per_atom": 49, "cohesive_energy_eV_per_atom": 4.44, "band_gap_eV": 1.2, "gap_is_direct": false, "least_direct_gap_eV": 1.61, "density_g_per_cm3": 3.71, "volume_Å3_per_atom": 30.06, "magnetic_order": "none", "dimensions_of_bonding": 3, "is_polar": false, "nearest_neighbours_Å": {"S–S": 2.11, "Ba–S": 3.2}, "neighbours": {"Ba": "8 S (4 at 3.20 and 4 at 3.24 Å)", "S": "1 S at 2.11 Å and 4 Ba (2 at 3.20 and 2 at 3.24 Å)"}, "lowest_mixture_of_other_formulas": [{"formula": "BaS3", "space_group": "P-42_1m", "share_of_atoms": 0.667, "formation_energy_eV_per_atom": -1.321, "structure_is_from": "the Materials Project"}, {"formula": "BaS", "space_group": "Fm-3m", "share_of_atoms": 0.333, "formation_energy_eV_per_atom": -2.448, "structure_is_from": "the Materials Project"}], "energy_above_that_mixture_meV_per_atom": 49}, "measured": ["Measured on BaS2 (C2/c): band gap 2.7 eV (film, 295 K, optical transmission).", "Measured on BaS2 (C2/c): band gap 2.72 eV (nanostructure, diffuse reflectance).", "Measured on BaS2 (YbS2 type, C2/c): density 3.84 g/cm³ (single crystal, X-ray density, X-ray diffraction).", "Measured on BaS2 (C2/c): volume 29.04 Å³/atom (diffraction)."], "notes_on_the_results": {"notes": ["Through its 8 S, Ba shares edges with 12 Ba.", "Another structure of this formula, a measured one (COD 2106695) in space group C2/c, lies 43 meV per atom below the crystal. That structure has a formation energy of −1.691 eV per atom and 29.2 Å³ per atom, and is listed with 6 atoms in its primitive cell. On its own mesh of k-points, that structure's gap is 2.0 eV in r²SCAN+rVV10.", "No moments survive from a start with parallel spins.", "The band gap is indirect, from the zone-boundary point k = (0, 0.5, 0.5) to a point near k = (0.5, 0, 0). The least direct gap lies at a point near k = (0.52, 0, 0.02). Here k is in the reciprocal axes of the conventional cell."], "on_the_method": {"known_error": "On compounds with a large volume per atom in our tests, it missed measured formation enthalpies by 0.06 eV per atom and volumes by 1.7% on average. Its competing phases and elements may have used any of our builds. Put on one zero, their energies agreed within 0.13 meV per atom in nine of ten, but about one magnetic run in fifty ended in another state."}}, "run_times": {"relaxation_and_ground_state": ["The learned potential PET-MAD, first guess at the structure, which DFT may not use (3 atoms): 14 s on 4 vCPUs (Intel Xeon).", "r²SCAN+rVV10 single point, 2 runs (3 atoms): 6 s (432 k-points) and 7 s (108 k-points, spin-polarised) on 4 vCPUs (AMD EPYC).", "r²SCAN+rVV10 relaxation (3 atoms, 108 k-points, 5 steps): 8 s on 4 vCPUs (AMD EPYC).", "r²SCAN+rVV10 single point with band energies, 3 runs (3 atoms, 108 k-points): from 5 s (bands at 15 k-points) to 10 s (bands at 155 k-points) on 4 vCPUs (AMD EPYC), summing to 21 s.", "Together these used 3.7 vCPU-minutes."]}}